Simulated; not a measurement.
{"formula": "Cu2NiGe", "space_group": "I4/mmm", "property": "electric field gradients and quadrupole couplings", "method": {"name": "r²SCAN", "program": "our DFT code", "known_error": "In our tests on 74 crystals, 83 quadrupole couplings of various elements lay typically 10% from the measured ones, and within 25% four times in five, though small ones can be far off."}, "notes": ["The gradients are for atoms at rest. Vzz is the tensor's principal value of largest size. A coupling is the size of eQVzz/h, for the isotope's tabulated quadrupole moment Q (Stone, IAEA, INDC(NDS)-0833, 2021).", "The gradient at Ni is less sure than the known error says. In our repeats of gradients over 0.3 × 10²¹ V/m² that passed our other checks, our DFT code's and VASP's sizes differed by over a quarter at 17 of 48 sites of Ni and 12 of 44 of Ir, against 4% of all others."], "caution": "Some of these results are doubtful; see the notes after them.", "values": {"sites": {"Cu": {"Vzz_1e21_V_per_m2": 0.84, "asymmetry": 0.0, "Vzz_axis": "along c", "isotope": "63Cu", "quadrupole_coupling_size_MHz": 4.45, "highest_NQR_line_MHz": 2.23}, "Ni": {"Vzz_1e21_V_per_m2": -6.93, "asymmetry": 0.0, "isotope": "61Ni", "quadrupole_coupling_size_MHz": 27.1, "highest_NQR_line_MHz": 13.6}, "Ge": {"Vzz_1e21_V_per_m2": 5.31, "asymmetry": 0.0, "isotope": "73Ge", "quadrupole_coupling_size_MHz": 25.1, "highest_NQR_line_MHz": 4.19}}}, "structure": {"cell": {"a": 3.508, "c": 7.697}, "sites": [["Cu", "4d", 0, 0.5, 0.25], ["Ni", "2a", 0, 0, 0], ["Ge", "2b", 0, 0, 0.5]], "relaxed_in": "r²SCAN", "starting_structure": "a calculated one from the Alexandria database"}, "ground_state": {"method": "r²SCAN", "program": "our DFT code", "energy_above_hull_meV_per_atom": 84, "magnetic_order": "none"}, "notes_on_the_results": {"notes": ["By Löwdin's projections, Cu's d orbitals hold 9.74 electrons, and dxy + dx²−y² − (dxz + dyz)/2 − dz² is +0.03, with z along the axis of Vzz. These counts move charge from anions to cations, so they compare only between sites with like neighbours, and to about 0.03 electron. A positive imbalance makes Vzz more positive, but uneven p orbitals, which aren't counted, often outweigh it.", "At Ni and Ge, a coarser mesh of k-points may change the gradient by up to a quarter, or by 0.04 × 10²¹ V/m² where it is small."]}, "run_times": {"this_property": ["Our DFT code, r²SCAN single point with electric field gradients (4 atoms, 23,328 k-points): 36 s on 16 vCPUs (Intel Xeon).", "Our DFT code, r²SCAN single point with electric field gradients (4 atoms, 9,216 k-points): 48 s on 4 vCPUs (Intel Xeon).", "Our DFT code, r²SCAN single point (4 atoms, 4,500 k-points): 38 s on 4 vCPUs (Intel Xeon).", "Together these used 15 vCPU-minutes."]}}